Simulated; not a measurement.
{"material": "amorphous Si₃₅Ti₇Te₅₈ oxide", "nominal_atomic_percent": {"O": 66.67, "Si": 11.67, "Te": 19.33, "Ti": 2.33}, "how_its_cells_were_made": "The learned potential PET-MAD-S 1.6 cooled 6 melts of about 100 atoms (starting temperature 3500 to 3900 K) at 77 to 85 K/ps, with its pressure corrected to DFT's, to 45% of their starting temperature, and then to 300 K in a few ps. VASP, in r²SCAN+rVV10 without spin, then relaxed each glass's atoms and volume at 0 K. Springs kept the hot anions from pairing. So fast a quench leaves more disorder than a real glass has, and the composition may really crystallise or unmix.", "cell": "Number 5 of 6. One cell's values scatter about the glass's.", "atoms_in_the_cell": {"O": 66, "Si": 11, "Te": 19, "Ti": 3}, "structure": {"method": "A learned potential's quench, last relaxed in r²SCAN+rVV10 by our DFT code.", "cubic_cell_side_angstrom": 11.532, "positions_angstrom": {"O": [[1.76, 0.82, 2.95], [6.36, 2.78, 8.83], [0.16, 9.13, 10.26], [3.86, 1.35, 1.34], [3.29, 2.44, 9.31], [0.54, 10.1, 7.59], [6.98, 1.16, 6.57], [10.55, 4.91, 9.21], [3.47, 1.16, 4.86], [6.77, 6.88, 2.56], [2.19, 7.79, 4.17], [11.16, 7.24, 3.79], [0.93, 6.17, 5.87], [4.46, 1.82, 7.23], [7.47, 10.27, 4.96], [3.77, 6.92, 6.16], [1.52, 5.68, 8.5], [4.88, 8.47, 4.16], [1.07, 0.07, 5.42], [2.79, 6.32, 10.84], [9.04, 0.46, 0.26], [1.95, 8.31, 8.69], [8.83, 10.58, 7.43], [6.41, 0.42, 0.99], [3.74, 5.62, 1.93], [3.68, 4.76, 4.47], [8.96, 8.56, 3.44], [6.24, 0.91, 4.07], [5.91, 3.51, 0.26], [5.0, 0.9, 10.47], [8.87, 1.01, 4.83], [1.78, 0.93, 7.8], [8.7, 3.44, 10.9], [8.65, 8.35, 9.29], [8.06, 5.89, 10.48], [6.51, 11.23, 8.78], [7.02, 3.51, 5.53], [10.88, 8.76, 1.34], [6.49, 4.1, 2.93], [10.93, 7.8, 8.12], [7.15, 8.23, 0.03], [10.78, 0.8, 7.25], [4.06, 8.62, 10.09], [5.55, 6.16, 0.11], [9.98, 5.95, 6.74], [4.46, 4.54, 6.95], [10.24, 4.59, 2.05], [4.59, 4.84, 9.58], [6.77, 8.78, 7.28], [5.14, 10.86, 6.25], [5.94, 5.88, 5.16], [8.7, 1.44, 8.64], [9.34, 3.52, 4.39], [6.55, 9.38, 2.45], [10.34, 11.17, 9.6], [7.85, 6.35, 8.02], [11.48, 11.18, 0.48], [1.35, 1.97, 0.65], [8.3, 11.43, 2.68], [2.89, 10.24, 4.03], [8.0, 2.38, 1.72], [4.36, 10.41, 0.58], [2.43, 11.14, 10.21], [1.44, 5.42, 3.34], [10.6, 1.77, 2.16], [2.61, 3.29, 2.54]], "Si": [[0.68, 0.07, 6.98], [4.42, 5.53, 5.69], [2.42, 1.83, 1.88], [4.88, 0.44, 0.49], [2.31, 0.17, 4.34], [7.65, 0.14, 4.13], [0.45, 8.89, 8.66], [7.92, 0.79, 1.4], [1.05, 6.66, 4.34], [9.63, 0.16, 8.25], [2.93, 4.79, 3.05]], "Te": [[9.1, 7.69, 7.38], [3.42, 8.77, 5.27], [9.97, 7.46, 2.32], [8.42, 2.31, 6.13], [7.37, 4.96, 4.31], [8.72, 4.47, 9.3], [11.01, 1.51, 0.32], [2.88, 9.61, 11.18], [7.5, 4.08, 1.05], [10.21, 9.97, 11.18], [5.73, 7.88, 1.31], [0.1, 5.13, 7.34], [10.86, 3.4, 3.26], [4.14, 4.86, 0.01], [6.98, 1.24, 9.76], [7.04, 7.37, 9.71], [6.98, 8.47, 4.06], [3.49, 0.66, 8.65], [3.12, 6.82, 9.03]], "Ti": [[5.14, 0.97, 5.62], [4.65, 3.41, 8.37], [6.92, 10.47, 7.07]]}}, "density": {"method": "The volume that VASP's r²SCAN+rVV10 gave after the learned potential's quench.", "known_error": "It was 4% from the measured density (root mean square) in 45 oxide glasses and dense films.", "g_per_cm3": 4.26}, "thermal_conductivity": {"method": "Calculated by the harmonic theory of Allen and Feldman, in r²SCAN+rVV10 without spin, by our plane-wave PAW DFT code. That relaxed the cell's atoms again at its volume, to 0.003 eV/Å, and found its force constants by perturbation theory, at 500 eV and Γ. They were interpolated to 4×4×4 wavevectors, with the long-ranged forces of the Born charges. A mode's diffusivity sums its couplings to the others by the heat flux, and we gave that sum's delta function a Gaussian's standard deviation of 1.2 meV, which is four spacings of the lower half of the modes. The modes have Bose–Einstein statistics, and the structure is frozen at every temperature. Anharmonicity, the long free paths of sound waves, any electrons' heat and a film's interfaces are left out.", "known_error": "It usually reads low, and it failed its check on films. For about 55 bulk oxide glasses at room temperature, it gave a median 0.8 of the measured value, and 0.65 to 1.1 for eight in ten. About a quarter of those were measured as diffusivities, which we multiplied by our own heat capacities. For 19 oxide and nitride films the median was 0.8 too, but that range was 0.5 to 1.6, and it predicted the changes between one laboratory's films no better than assuming none. In–Zn and In–Ga–Zn oxides read 0.45 to 0.75, and no oxide of Hf or Zr could be checked. Other temperatures are nearly unchecked, and the cold values can be much lower still, as Si₃N₄'s was at 100 K.", "at_300_k_w_per_m_k": 0.57, "along_x_y_and_z_at_300_k_w_per_m_k": [0.553, 0.542, 0.615], "by_temperature_w_per_m_k": {"100 K": 0.316, "150 K": 0.416, "200 K": 0.486, "250 K": 0.535, "300 K": 0.57, "400 K": 0.617, "500 K": 0.644, "600 K": 0.662}}, "dielectric_response": {"method": "Perturbation theory in r²SCAN+rVV10 by our DFT code, on a shifted 2×2×2 mesh, with the ions' part from the harmonic modes at Γ. One soft mode can dominate that part in a cell.", "known_error": "These weren't themselves checked against measurements. In 356 oxide cells both constants were a median 2% above those of a method in VASP, whose static constant erred by about 25% against measured oxides. That one was 1.6 to 1.8 times too high for five of nine films with much La or Zr, and only 0.4 to 0.6 of the four highest measured constants, those of Nb₂O₅, SrTa₂O₆, LaLuO₃ and a bismuth borate.", "electronic_dielectric_constant": 3.57, "static_dielectric_constant": 14.5, "mean_born_charges_e": {"O": -2.02, "Si": 3.75, "Te": 4.13, "Ti": 4.48}}, "run_times": ["r²SCAN+rVV10 relaxation, perturbation theory with a field and Allen–Feldman sums in our DFT code (99 atoms): 592 s on 16 vCPUs (AMD EPYC)."]}